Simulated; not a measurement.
{"formula": "C20H18O2", "space_group": "P-1", "property": "effective masses", "method": {"name": "r²SCAN+rVV10 without spin–orbit coupling or phonons, as the bare bands' conductivity masses, averaged over each edge's carriers at 300 K", "program": "The DFT code and BoltzTraP2 26.3.1"}, "notes": ["A carrier's mass is the harmonic mean over directions.", "The distance to the next band is the least at one k-point, among the states within 0.1 eV of the edge.", "A density-of-states mass gives the effective density of states at 300 K, and can lie under the conductivity mass where a band isn't parabolic.", "Values are capped at 50 mₑ. A heavier mass is only rough, and the interpolation's noise can make it far too light.", "Coordinates of k are in the reciprocal axes of the conventional cell.", "The remaining notes are on the crystal's structure and ground state.", "In a crystal of molecules, the gap in r²SCAN+rVV10 was typically 35 to 45% narrower than by G₀W₀ in our tests."], "structure": {"cell": {"a": 7.559, "b": 9.067, "c": 10.919, "alpha": 84.6, "beta": 84.79, "gamma": 69.09}, "sites": [["C", "2i", -0.0054, 0.2719, 0.1012], ["C", "2i", 0.0155, 0.3889, 0.7616], ["C", "2i", 0.0349, 0.3152, 0.231], ["C", "2i", 0.056, 0.734, 0.2232], ["C", "2i", 0.0996, 0.4576, 0.2111], ["C", "2i", 0.1431, 0.6003, 0.5617], ["C", "2i", 0.1512, 0.6483, 0.6879], ["C", "2i", 0.1693, 0.0591, 0.3705], ["C", "2i", 0.1764, 0.1738, 0.0314], ["C", "2i", 0.1962, 0.1726, 0.2828], ["C", "2i", 0.242, 0.7066, 0.1782], ["C", "2i", 0.2837, 0.4876, 0.5062], ["C", "2i", 0.2854, 0.4318, 0.1635], ["C", "2i", 0.3233, 0.9308, 0.4114], ["C", "2i", 0.3411, 0.23, 0.0087], ["C", "2i", 0.3555, 0.5554, 0.147], ["C", "2i", 0.381, 0.1516, 0.2333], ["C", "2i", 0.4045, 0.2676, 0.1306], ["C", "2i", 0.4654, 0.9753, 0.7242], ["C", "2i", 0.4936, 0.085, 0.6342], ["H", "2i", 0.0154, 0.6641, 0.5132], ["H", "2i", 0.0334, 0.1481, 0.7526], ["H", "2i", 0.0277, 0.0703, 0.4079], ["H", "2i", 0.0684, 0.616, 0.9545], ["H", "2i", 0.0882, 0.8968, 0.9371], ["H", "2i", 0.1603, 0.3644, 0.7251], ["H", "2i", 0.1906, 0.7538, 0.6812], ["H", "2i", 0.2661, 0.557, 0.7357], ["H", "2i", 0.276, 0.4592, 0.413], ["H", "2i", 0.2968, 0.8027, 0.1677], ["H", "2i", 0.3014, 0.3361, 0.9454], ["H", "2i", 0.3003, 0.8432, 0.4794], ["H", "2i", 0.3244, 0.9863, 0.7631], ["H", "2i", 0.4126, 0.4214, 0.5524], ["H", "2i", 0.3733, 0.1815, 0.5986], ["H", "2i", 0.4572, 0.1368, 0.9643], ["H", "2i", 0.4467, 0.7438, 0.8849], ["H", "2i", 0.5008, 0.5307, 0.1102], ["O", "2i", 0.1305, 0.8111, 0.8817], ["O", "2i", 0.1871, 0.0461, 0.9981]], "relaxed_in": "r²SCAN+rVV10", "starting_structure": "a measured one from the Crystallography Open Database"}, "values": {"electron_mass_mₑ": 50, "electron_masses_by_direction_mₑ": {"along b": 19, "at 15° from [101]": "over 50", "at 22° from [10−1]": "over 50"}, "electron_density_of_states_mass_mₑ": 15, "effective_density_of_conduction_states_at_300_K_per_cm3": 1.5e+21, "conduction_bottom_at": "zone-boundary point k = (0, 0.5, 0.5)", "distance_to_the_next_conduction_band_eV": 0.08, "hole_mass_mₑ": 9.6, "hole_masses_by_direction_mₑ": {"at 20° from the normal to the bc plane": 6.8, "at 7° from b": 8.2, "at 16° from the normal to the ab plane": 24}, "hole_density_of_states_mass_mₑ": 9.1, "effective_density_of_valence_states_at_300_K_per_cm3": 6.9e+20, "valence_top_at": "near k = (0.18, 0.47, −0.25)", "distance_to_the_next_valence_band_eV": 0.0}, "ground_state": {"method": "r²SCAN+rVV10", "program": "dft", "energy_above_hull_meV_per_atom": 181, "magnetic_order": "none"}, "notes_on_the_results": {"notes": ["The conduction band comes within 0.02 eV of its bottom at a point near k = (0.18, 0.47, −0.25) too.", "Electrons, whose edge lies at the zone-boundary point k = (0, 0.5, 0.5): 18.7 mₑ along b, 240 at 15° from [101] and 400 at 22° from [10−1], with a harmonic mean of 49.9. Their band comes within 0.02 eV of that edge at a point near k = (0.18, 0.47, −0.25), where the gap counts as direct. Their density-of-states mass, with all bands and valleys, is 15.0 mₑ. At the edge's own wavevector, the next band lies 0.21 eV higher. Among the states within 0.1 eV of the edge, that vertical distance falls to about 0.08 eV."], "on_the_method": {"known_error": "We have no test on crystals of molecules or on bands as narrow as its electrons' and holes', whose masses depend strongly on the functional, and whose real carriers often hop as small polarons."}}, "run_times": {"this_property": ["r²SCAN+rVV10 single point with band energies, 6 runs (80 atoms, 18 k-points): from 17 s (bands at 2 k-points) to 2.5 min (bands at 320 k-points) on 16 vCPUs (Intel Xeon), summing to 7.9 min.", "BoltzTraP2, band interpolation and Boltzmann transport (80 atoms, 10 bands, 341 irreducible k-points): 4 s on 4 vCPUs (AMD EPYC).", "Together these used 2.1 vCPU-hours."]}}